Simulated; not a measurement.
{"formula": "CsH3PO3F", "space_group": "P2_1/c", "property": "band gap", "method": {"name": "HSE06, without phonons or spin–orbit coupling, but for the values that name the coupling", "program": "dft"}, "notes": ["HSE06's band edges were sought on its k-mesh, at points where the ground state's bands lie at or near their edges, and where its own levels pointed to a narrower gap. So a place that symmetry doesn't fix is usually taken from those bands, and is only rough.", "Coordinates of k are in the reciprocal axes of the conventional cell."], "structure": {"cell": {"a": 5.521, "b": 4.825, "c": 18.029, "beta": 91.04}, "sites": [["Cs", "4e", 0.2195, 0.1689, 0.4146], ["H", "4e", 0.1688, 0.0756, 0.2271], ["H", "4e", 0.2493, 0.5317, 0.5551], ["H", "4e", 0.3214, 0.5964, 0.2422], ["P", "4e", 0.2979, 0.2256, 0.1739], ["O", "4e", 0.183, 0.1756, 0.0981], ["O", "4e", 0.2451, 0.5394, 0.1924], ["O", "4e", 0.4363, 0.6578, 0.3179], ["F", "4e", 0.2854, 0.6917, 0.5182]], "relaxed_in": "r²SCAN+rVV10", "starting_structure": "a measured one from the Crystallography Open Database"}, "values": {"band_gap_eV": 8.5, "gap_type": "indirect", "valence_top_at": "near k = (0.35, 0, −0.36)", "conduction_bottom_at": "Γ", "least_direct_gap_eV": 8.55, "least_direct_gap_at": "Γ", "band_gap_with_spin_orbit_eV": 8.49}, "ground_state": {"method": "r²SCAN+rVV10", "program": "dft", "energy_above_hull_meV_per_atom": 8, "band_gap_eV": 7.35, "magnetic_order": "none"}, "notes_on_the_results": {"notes": ["The gap with spin–orbit coupling is HSE06's, less the 0.01 eV that the coupling takes from the gap in r²SCAN on this structure."], "on_the_method": {"known_error": "In our tests on 19 crystals other than halides to which it gave over 6 eV, HSE06 missed the measured gap, mostly an edge of absorption, by 0.65 eV on average, and was usually too narrow."}}, "run_times": {"this_property": ["HSE06 single point with band energies (36 atoms, 12 k-points, bands at 9 k-points): 39 s on 16 vCPUs (AMD EPYC).", "r²SCAN single point (36 atoms, 24 k-points): 16 s on 4 vCPUs (AMD EPYC).", "r²SCAN single point (36 atoms, 84 k-points): 14 s on 16 vCPUs (AMD EPYC).", "r²SCAN single point with band energies, 3 runs (36 atoms, 24 k-points): from 11 s (bands at 10 k-points) to 22 s (bands at 57 k-points) on 16 vCPUs (AMD EPYC), summing to 46 s.", "r²SCAN+SOC single point with band energies (36 atoms, 24 k-points, with a search for the band edges over many further k-points): 23 s on 16 vCPUs (AMD EPYC).", "Together these used 34 vCPU-minutes.", "Of these, the runs added for a study of the band edges with spin–orbit coupling (methods run: r²SCAN, r²SCAN+SOC) used 23 vCPU-minutes.", "A calculation may also rest on runs that weren't added for it."]}}